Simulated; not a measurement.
{"formula": "ScNiPdAl", "space_group": "F-43m", "property": "plasma frequency and Fermi velocity", "method": {"name": "r²SCAN", "program": "The DFT code and BoltzTraP2 26.3.1", "known_error": "In our tests on 28 metals, its plasma frequencies missed the measured ones by 13% in the median and were mostly too high, most of all in the magnets Fe and FeSn, at 1.7 and 2.6 times the measured."}, "notes": ["BoltzTraP2 interpolated the bands from 120 irreducible k-points. The sums over the Fermi surface are at 300 K, without spin–orbit coupling. The plasma frequency is Drude's, unscreened. All electrons are taken to have one mean free path λ, which isn't calculated. Correlations that make electrons heavier are left out."], "structure": {"cell": {"a": 6.19}, "sites": [["Sc", "4a", 0, 0, 0], ["Ni", "4c", 0.25, 0.25, 0.25], ["Pd", "4d", 0.75, 0.75, 0.75], ["Al", "4b", 0.5, 0.5, 0.5]], "relaxed_in": "r²SCAN", "starting_structure": "a calculated one from the Open Quantum Materials Database"}, "values": {"plasma_frequency_eV": 5.68, "rms_fermi_velocity_1e5_m_per_s": 6.02, "resistivity_times_mean_free_path_1e-16_ohm_m2": 9.34}, "ground_state": {"method": "r²SCAN", "program": "dft", "energy_above_hull_meV_per_atom": 30, "magnetic_order": "none"}, "notes_on_the_results": {"notes": ["On their own k-mesh, these sums have 0.51 states per eV and atom at the Fermi level."]}, "run_times": {"this_property": ["r²SCAN single point with band energies, 3 runs (4 atoms, 9×9×9 k-mesh): from 7 s (bands at 56 k-points) to 12 s (bands at 320 k-points) on 4 vCPUs (AMD EPYC), summing to 27 s.", "BoltzTraP2, band interpolation and Boltzmann transport, 2 runs (4 atoms, 4 bands): 9 s (120 irreducible k-points) and 10 s (56 irreducible k-points) on 4 vCPUs (AMD EPYC).", "Together these used 3.1 vCPU-minutes."]}}